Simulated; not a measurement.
{"formula": "Ba3SrCl8", "space_group": "I4/mmm", "property": "relaxed structure and formation energy", "method": {"name": "r²SCAN+rVV10", "program": "dft"}, "notes": ["A learned potential took the relaxation's first steps, and DFT finished it. No distortion of lower symmetry was looked for, except any that an order of spins or orbitals brings, so the crystal may be unstable against one.", "The hull is built from a list of measured and predicted phases of these elements, in the same method. Most of those were relaxed by a learned potential and then loosely by DFT, which in a few left the potential's cell as it was.", "A label such as Ba1 counts that element's sites, in the structure's order.", "The formation energy is relative to bcc Ba, fcc Sr (ferromagnetic in r²SCAN+rVV10, unlike the real metal; the moments lower that metal by about 8 meV per Sr atom) and Cl₂ molecules.", "Our list of phases has no other structure of this formula, so none was compared.", "The gap of a halide in r²SCAN+rVV10 is typically 25 to 35% too narrow, by our tests."], "values": {"formation_energy_eV_per_atom": -2.986, "energy_above_hull_meV_per_atom": 22, "cohesive_energy_eV_per_atom": 4.58, "band_gap_eV": 5.67, "gap_is_direct": true, "least_direct_gap_eV": 5.67, "density_g_per_cm3": 3.47, "volume_Å3_per_atom": 31.19, "magnetic_order": "none", "dimensions_of_bonding": 3, "is_polar": false, "nearest_neighbours_Å": {"Sr–Cl": 3.05, "Ba–Cl": 3.14}, "neighbours": {"Ba1": "8 Cl at 3.15 Å [BaCl₈ cube]", "Ba2": "8 Cl at 3.14 Å [BaCl₈ cube]", "Sr": "8 Cl at 3.05 Å [SrCl₈ cube]", "Cl": "1 Sr at 3.05 Å and 3 Ba (2 at 3.14 and 1 at 3.15 Å)"}, "lowest_mixture_of_other_formulas": [{"formula": "Ba2SrCl6", "space_group": "P-62m", "share_of_atoms": 0.75, "formation_energy_eV_per_atom": -3.001, "structure_is_by_analogy": true}, {"formula": "BaCl2", "space_group": "Pnma", "share_of_atoms": 0.25, "formation_energy_eV_per_atom": -3.03, "structure_is_from": "the Materials Project"}], "energy_above_that_mixture_meV_per_atom": 22}, "structure": {"cell": {"a": 7.208, "c": 14.407}, "sites": [["Ba", "2a", 0, 0, 0], ["Ba", "4d", 0, 0.5, 0.25], ["Sr", "2b", 0, 0, 0.5], ["Cl", "16m", 0.2443, 0.2443, 0.3777]], "relaxed_in": "r²SCAN+rVV10", "before_relaxation": {"source": "a calculated one from the Alexandria database", "space_group": "I4/mmm", "cell": {"a": 7.32, "c": 14.654}, "sites": [["Ba", "2a", 0, 0, 0], ["Ba", "4d", 0, 0.5, 0.25], ["Sr", "2b", 0, 0, 0.5], ["Cl", "16m", 0.2439, 0.2439, 0.3778]]}}, "notes_on_the_results": {"notes": ["Through its 8 Cl, each Ba shares edges with 8 Ba and 4 Sr. Through its 8 Cl, Sr shares edges with 12 Ba.", "The relaxed crystal is itself among the listed phases, one built by analogy.", "No moments survive from a start with parallel spins.", "The band gap is direct, at the zone-boundary point k = (0, 0, 1). Here k is in the reciprocal axes of the conventional cell."], "on_the_method": {"known_error": "On compounds with a large volume per atom in our tests, it missed measured formation enthalpies by 0.06 eV per atom and volumes by 1.7% on average. Its competing phases and elements may have used any of our builds. Put on one zero, their energies agreed within 0.13 meV per atom in nine of ten, but about one magnetic run in fifty ended in another state."}}, "run_times": {"relaxation_and_ground_state": ["The learned potential PET-MAD, first guess at the structure, which DFT may not use (12 atoms): 11 s on 4 vCPUs (AMD EPYC).", "r²SCAN+rVV10 single point, 2 runs (12 atoms): 13 s (5×5×5 k-mesh) and 15 s (32 k-points, spin-polarised) on 4 vCPUs (Intel Xeon).", "r²SCAN+rVV10 relaxation (12 atoms, 32 k-points, 4 steps): 12 s on 4 vCPUs (Intel Xeon).", "r²SCAN+rVV10 single point with band energies (12 atoms, 32 k-points, bands at 41 k-points): 12 s on 16 vCPUs (Intel Xeon).", "r²SCAN+rVV10 single point with band energies, 2 runs (12 atoms, 32 k-points): 14 s (bands at 12 k-points) and 22 s (bands at 17 k-points) on 4 vCPUs (Intel Xeon).", "Together these used 9.0 vCPU-minutes."]}}